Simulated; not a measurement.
{"formula": "Ag3AsSe3", "space_group": "R3c", "property": "phonon spectrum", "method": {"name": "harmonic phonons by finite displacements in r²SCAN", "program": "Our DFT code for the forces and phonopy 4.13 for the interpolation, with our own scripts for the force constants and sums", "known_error": "In our tests of r²SCAN, 11 of 136 crystals with a measured structure had an imaginary mode, and in 7 crystals whose lowest mode was at 20i to 73i cm⁻¹, VASP's lay within 9 cm⁻¹ of it."}, "notes": ["The force constants are from frozen waves at 4 distinct wavevectors, on a superlattice that is at least 14 Å across.", "The LO–TO splitting is from Born charges and ε∞ found by perturbation theory in our DFT code with r²SCAN.", "The zone's boundary is listed only where a wave doubles the cell.", "The dispersion's lines are in the reciprocal axes of the conventional cell, and run from Γ up to the wave that doubles the primitive cell. A point with * is interpolated, which is least sure for the lowest branches, and can make a real mode imaginary. At ζ = 0 the longitudinal modes have their shift for that direction. A mode with * that lies below the lowest calculated one may be the interpolation's own error.", "A negative frequency is an imaginary one.", "Wavevectors q are in the reciprocal axes of the conventional cell. After ≡ comes the shortest equivalent one.", "The remaining notes are on the crystal's structure and ground state.", "A real form can lie above another if it is made at high pressure or temperature. DFT can also misrank two forms, as r²SCAN puts rutile above anatase, and hcp Co above bcc.", "r²SCAN puts Cu's and Ag's filled d levels too high, so such a compound's gap is typically 0.6 to 1.1 eV too narrow, and can close."], "caution": "Some of these results are doubtful; see the notes after them.", "structure": {"cell": {"a": 11.389, "c": 8.957}, "sites": [["Ag", "18b", 0.0306, 0.4071, 0], ["As", "6a", 0, 0, 0.1219], ["Se", "18b", 0.2132, 0.4517, 0.6569]], "relaxed_in": "r²SCAN", "starting_structure": "a measured one from the Crystallography Open Database"}, "values": {"has_imaginary_modes": true, "most_imaginary_frequency_cm-1": -15, "most_imaginary_at": "q = (0, 1/2, 1) ≡ (1/2, 1/2, 0)", "highest_frequency_cm-1": 248, "optical_frequencies_at_gamma_cm-1": [-12, -6, -6, 24, 24, 28, 30, 30, 32, 32, 33, 37, 52, 52, 52, 80, 80, 92, 92, 114, 122, 133, 143, 143, 145, 145, 151, 183, 183, 195, 195, 199, 199, 227, 227, 231, 231, 241, 248], "frequencies_at_zone_boundary_cm-1": {"q = (0, 1/2, 1) ≡ (1/2, 1/2, 0)": [-15, 9, 11, 15, 20, 24, 25, 25, 26, 28, 32, 34, 41, 43, 49, 52, 55, 62, 79, 83, 89, 92, 103, 103, 129, 129, 147, 148, 154, 165, 177, 177, 196, 196, 199, 203, 228, 228, 230, 235, 244, 245], "q = (1/2, 0, 1/2)": [-14, -14, 16, 16, 22, 22, 24, 24, 27, 27, 30, 30, 38, 38, 46, 46, 57, 57, 84, 84, 91, 91, 107, 107, 134, 134, 142, 142, 158, 158, 183, 183, 190, 190, 203, 203, 229, 229, 231, 231, 245, 245], "q = (0, 0, 3/2) ≡ (0, 1, 1/2)": [10, 10, 10, 10, 16, 16, 30, 30, 32, 32, 32, 32, 48, 48, 48, 48, 62, 62, 86, 86, 89, 89, 89, 89, 142, 142, 142, 142, 153, 153, 188, 188, 188, 188, 200, 200, 230, 230, 230, 230, 244, 244]}, "dispersion_cm-1": {"(ζ, 0, 0)": {"ζ = 0": [-12, -6, 0, 0, 0, 1, 24, 25, 27, 30, 31, 32, 33, 35, 37, 52, 53, 53, 80, 82, 92, 93, 114, 122, 133, 143, 143, 145, 145, 151, 183, 183, 195, 197, 199, 201, 227, 231, 231, 236, 241, 248], "ζ = 1/2*": [-21, -4, 9, 16, 20, 21, 25, 26, 26, 28, 32, 33, 38, 39, 45, 53, 53, 55, 82, 84, 90, 90, 107, 112, 130, 131, 145, 146, 155, 159, 179, 179, 196, 197, 200, 201, 229, 229, 229, 235, 243, 246], "ζ = 3/4*": [-18, -5, 14, 17, 19, 22, 25, 26, 27, 31, 33, 33, 41, 42, 47, 53, 55, 60, 82, 83, 89, 93, 100, 103, 129, 129, 148, 148, 157, 160, 177, 177, 196, 197, 200, 201, 228, 228, 231, 234, 244, 245], "ζ = 3/2": [-15, 9, 11, 15, 20, 24, 25, 25, 26, 28, 32, 34, 41, 43, 49, 52, 55, 62, 79, 83, 89, 92, 103, 103, 129, 129, 147, 148, 154, 165, 177, 177, 196, 196, 199, 203, 228, 228, 230, 235, 244, 245]}, "(ζ, ζ, 0)": {"ζ = 0": [-12, -6, 0, 0, 0, 1, 24, 25, 27, 30, 31, 32, 33, 35, 37, 52, 53, 53, 80, 82, 92, 93, 114, 122, 133, 143, 143, 145, 145, 151, 183, 183, 195, 197, 199, 201, 227, 231, 231, 236, 241, 248], "ζ = 7/24*": [-21, -4, 10, 16, 20, 22, 23, 26, 27, 29, 31, 32, 38, 41, 45, 52, 54, 55, 81, 86, 88, 91, 106, 112, 130, 132, 145, 146, 153, 161, 179, 179, 196, 197, 199, 201, 229, 229, 229, 235, 243, 246], "ζ = 1/3*": [-21, 4, 11, 17, 21, 22, 23, 26, 27, 29, 31, 32, 39, 43, 45, 53, 55, 56, 80, 86, 88, 92, 104, 110, 130, 131, 146, 147, 154, 162, 178, 178, 196, 197, 199, 202, 228, 229, 229, 235, 243, 246], "ζ = 1/2": [-15, 9, 11, 15, 20, 24, 25, 25, 26, 28, 32, 34, 41, 43, 49, 52, 55, 62, 79, 83, 89, 92, 103, 103, 129, 129, 147, 148, 154, 165, 177, 177, 196, 196, 199, 203, 228, 228, 230, 235, 244, 245]}, "(0, 0, ζ)": {"ζ = 0": [-12, -6, -6, 0, 0, 0, 24, 24, 30, 30, 32, 32, 33, 37, 37, 52, 53, 53, 80, 80, 92, 92, 114, 122, 133, 143, 143, 145, 145, 151, 183, 186, 195, 195, 199, 199, 227, 227, 231, 231, 244, 248], "ζ = 3/4*": [-4, 2, 2, 22, 22, 24, 24, 25, 26, 30, 30, 33, 40, 40, 48, 51, 51, 58, 80, 80, 96, 96, 101, 102, 128, 128, 145, 150, 159, 159, 178, 178, 192, 195, 203, 203, 227, 227, 233, 233, 245, 245], "ζ = 3/2": [10, 10, 10, 10, 16, 16, 30, 30, 32, 32, 32, 32, 48, 48, 48, 48, 62, 62, 86, 86, 89, 89, 89, 89, 142, 142, 142, 142, 153, 153, 188, 188, 188, 188, 200, 200, 230, 230, 230, 230, 244, 244]}}, "density_of_states": {"bin_width_cm-1": 20, "percent_of_modes": [7, 20, 11, 2, 9, 4, 5, 9, 2, 8, 4, 10, 5], "percent_imaginary": 4.1}, "mean_frequency_cm-1": null, "zero_point_energy_meV_per_atom": null, "vibrational_entropy_J_per_K_mol_atoms": null, "isochoric_heat_capacity_J_per_K_mol_atoms": null}, "measured": ["The measured standard entropy is 44.4 ± 1.1 J/(K·mol of atoms), at 298 K, from electromotive force measurements (Mashadiyeva, thesis, 2025).", "A measured entropy includes any share of the spins and of the conduction electrons, and what expansion adds, which a value at a fixed volume leaves out."], "ground_state": {"method": "r²SCAN", "program": "our DFT code", "energy_above_hull_meV_per_atom": 18, "magnetic_order": "none"}, "notes_on_the_results": {"notes": ["There are imaginary modes at 3 of the 4 wavevectors that were calculated. The lowest calculated mode is 15i cm⁻¹ at q = (0, 1/2, 1) ≡ (1/2, 1/2, 0). It has 87% of its kinetic energy on Ag and 10% on Se. Ag moves furthest. So the crystal would probably distort at 0 K, unless zero-point motion prevents it. Heat can make such a structure stable, which harmonic phonons can't show.", "The optical frequencies at Γ are without the shift of the longitudinal modes, which takes none above the highest.", "The sums over the modes don't count as values, since they need every mode to be real. With every imaginary mode, which is 4.1% of all, taken as a real one of the same size, the sums over the zone give a mean frequency of 108 cm⁻¹, a zero-point energy of 20.1 meV per atom, and at 298 K an entropy of 51.4 and a heat capacity of 24.1 J/(K·mol of atoms). The lowest gap in the spectrum runs from 64 to 78 cm⁻¹.", "The remaining notes are on the crystal's structure and ground state.", "The crystal lies 18 meV per atom above another structure of this formula, in space group Pnma."]}, "run_times": {"this_property": ["Our DFT code, r²SCAN single point (14 atoms, 128 k-points): 47 s on 4 vCPUs (AMD EPYC).", "Our DFT code, r²SCAN single point, 64 runs: from 20 s (14 atoms, 128 k-points) to 3.1 min (28 atoms, 64 k-points) on 16 vCPUs, summing to 81 min.", "Our DFT code, r²SCAN DFPT permittivity and Born charges with their ground state (14 atoms, 80 k-points, further k-points of its own for the field's response): 64 s on 16 vCPUs (AMD EPYC).", "phonopy, phonon spectrum and thermal properties from given force constants (14 atoms): 3 s on 4 vCPUs (AMD EPYC).", "phonopy, phonon density of states from given force constants (14 atoms): 2 s on 4 vCPUs (AMD EPYC).", "phonopy, phonon dispersion from given force constants (14 atoms): 2 s on 4 vCPUs (AMD EPYC).", "Together these used 22 vCPU-hours."]}}